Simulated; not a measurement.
{"formula": "Sr4Hf3TiO12", "space_group": "P-1", "property": "effective masses", "method": {"name": "r²SCAN without spin–orbit coupling or phonons, as the bare bands' conductivity masses, averaged over each edge's carriers at 300 K", "program": "The DFT code and BoltzTraP2 26.3.1", "known_error": "We have no test on bands as narrow as its holes', whose masses depend strongly on the functional, and whose real carriers often hop as small polarons, while in our tests the electrons' masses of 12 semiconductors were 8% off HSE06's."}, "notes": ["A carrier's mass is the harmonic mean over directions.", "The distance to the next band is the least at one k-point, among the states within 0.1 eV of the edge.", "Values are capped at 50 mₑ. A heavier mass is only rough, and the interpolation's noise can make it far too light.", "The calculated cell is nearly 2 copies of a smaller one. That folds the bands, so the next band can be the same one, brought from another wavevector.", "The remaining notes are on the crystal's structure and ground state.", "In a wide-gap oxide of Ti, V, Nb, Ta, Mo or W, the gap in r²SCAN is typically 0 to 15% below the measured edge of absorption, by our tests."], "values": {"electron_mass_mₑ": 0.93, "electron_masses_by_direction_mₑ": {"along a": 0.6, "along b": 0.65, "along c": "over 50"}, "electron_density_of_states_mass_mₑ": 1.9, "effective_density_of_conduction_states_at_300_K_per_cm3": 6.8e+19, "distance_to_the_next_conduction_band_eV": 0.28, "hole_mass_mₑ": 3.0, "hole_masses_by_direction_mₑ": {"along [110]": 2.3, "at 2° from [1−10]": 2.7, "at 2° from the normal to the ab plane": 5.6}, "hole_density_of_states_mass_mₑ": 6.3, "effective_density_of_valence_states_at_300_K_per_cm3": 3.9e+20, "distance_to_the_next_valence_band_eV": 0.01}, "structure": {"cell": {"a": 5.714, "b": 5.716, "c": 8.1, "alpha": 90.03, "beta": 90.09, "gamma": 89.94}, "sites": [["Sr", "2i", 0.0183, 0.5019, 0.7429], ["Sr", "2i", 0.4837, 1.0018, 0.2575], ["Hf", "1a", 0, 0, 0], ["Hf", "1b", 0, 0, 0.5], ["Hf", "1e", 0.5, 0.5, 0], ["Ti", "1h", 0.5, 0.5, 0.5], ["O", "2i", 0.0123, 0.9411, 0.251], ["O", "2i", 0.2053, 0.2952, 0.0282], ["O", "2i", 0.2434, 0.2693, 0.4732], ["O", "2i", 0.2693, 0.7561, 0.529], ["O", "2i", 0.2952, 0.7946, 0.9691], ["O", "2i", 0.5064, 0.5541, 0.2579]], "relaxed_in": "r²SCAN", "starting_structure": "a calculated one from the Materials Project"}, "ground_state": {"method": "r²SCAN", "program": "dft", "energy_above_hull_meV_per_atom": 12, "magnetic_order": "none"}, "notes_on_the_results": {"notes": ["Electrons: 0.60 mₑ along a, 0.65 along b and 340 along c, with a harmonic mean of 0.93. Their density-of-states mass, with all bands and valleys, is 1.95 mₑ. At the edge's own wavevector, the next band lies 0.37 eV higher. Among the states within 0.1 eV of the edge, that vertical distance falls to about 0.28 eV."]}, "run_times": {"this_property": ["r²SCAN single point with band energies, 5 runs (20 atoms, 36 k-points): from 13 s (bands at 98 k-points) to 35 s (bands at 320 k-points) on 16 vCPUs (AMD EPYC), summing to 1.9 min.", "r²SCAN single point with band energies (20 atoms, 36 k-points, bands at 1 k-point): 10 s on 4 vCPUs (AMD EPYC).", "BoltzTraP2, band interpolation and Boltzmann transport (20 atoms, 12 bands, 633 irreducible k-points): 9 s on 4 vCPUs (AMD EPYC).", "Together these used 31 vCPU-minutes."]}}